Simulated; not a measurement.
{"formula": "MgHgCd2Se4", "space_group": "I-42m", "property": "point defect", "of": {"defect": "Ho on Hg's site"}, "method": {"name": "r²SCAN+rVV10 supercell at one k-point, searched from several starting structures in PBEsol, corrected for its size, and set against HSE06's band edges, with the 4f electrons of Ho held in the core, as many as Ho³⁺ has", "program": "VASP 6.6.1, with our DFT code for the band edges and the permittivity, and pydefect 0.10.1 for the correction", "known_error": "This sort of defect wasn't checked systematically, but donors' levels deeper than 0.1 eV were 0.4 eV from measured ones on average, and anion vacancies' 0.6 eV; any level at which the 4f shell of Ho gains or loses an electron is missing, and so is any charge that needs one; formation energies were 0.5 eV off for Schottky and Frenkel pairs, nearly all in halides, and a like calculation of neutral oxygen vacancies was 0.8 eV off."}, "notes": ["Charges from +1 to −1 were calculated, in a supercell of 48 atoms whose images lie 11.3 Å apart. There, at one k-point, VASP relaxed six defect structures with PBEsol, and then, with r²SCAN+rVV10, the best at each charge that the defect held. A relaxation stops, often at its first step in the second functional, once it is predicted to gain under 4 meV more in the first or 8 meV in the second, and that gain is counted. One that runs out of steps may have up to 50 meV left. The size correction (after Kumagai and Oba) uses a static permittivity of 10.7 to 11.7 by axis.", "The 4f electrons of Ho are held in the core, so any band edge, level or trapping that they would bring is left out.", "A DX centre isn't ruled out, since the search has missed that deep state of charge −1 in other such donors. Only the nearest neighbours are listed, so longer bonds may be left out.", "The remaining notes are on the crystal's structure and ground state.", "Without spin–orbit coupling, a narrow gap in r²SCAN+rVV10 of a compound of Sb, Te, Hg or Tl can be too wide as well as too narrow.", "With spin–orbit coupling a gap in r²SCAN+rVV10 is usually too narrow, so it needn't be nearer the real one than the gap without."], "structure": {"cell": {"a": 6.058, "c": 12.169}, "sites": [["Mg", "2a", 0, 0, 0], ["Hg", "2b", 0, 0, 0.5], ["Cd", "4d", 0, 0.5, 0.25], ["Se", "8i", 0.2423, 0.2423, 0.1232]], "relaxed_in": "r²SCAN+rVV10", "starting_structure": "a calculated one from the Alexandria database"}, "values": {"host_band_gap_eV": 1.61, "stable_charges": [1, 0], "transition_levels": [{"charges": "+1/0", "above_valence_band_eV": 1.59, "below_conduction_band_eV": 0.01, "kind": "shallow donor"}], "formation_energy_with_fermi_level_at_valence_band_top_eV": {"+1": -0.1, "0": 1.49}, "formation_energy_with_fermi_level_in_mid_gap_eV": 0.71, "growth_for_these_energies": {"favours_the_defect": "most", "chemical_potentials_from_elements_at_0_K_eV": {"Ho": -4.72, "Hg": 0.0}, "in_equilibrium_with": ["the phases into which the crystal would decompose, in its place", "elemental Hg", "solid CdSe from the Materials Project", "solid MgSe from the Materials Project", "solid Ho₂Se₃ from the Materials Project"]}}, "ground_state": {"method": "r²SCAN+rVV10", "program": "our DFT code", "energy_above_hull_meV_per_atom": 18, "magnetic_order": "none"}, "notes_on_the_results": {"notes": ["Aligned by the mean electrostatic potential, HSE06's valence-band top lies 0.28 eV below r²SCAN+rVV10's, and its conduction-band bottom 0.22 eV above r²SCAN+rVV10's, whose gap is 1.10 eV with the supercell's settings. These values leave out spin–orbit coupling, which narrows the ground state's gap by 0.10 eV. Unless it is said below, a deep level stays put while those edges move, so its depth changes by that edge's shift.", "The level (+1/0) is shallow: no deeper state of its electron was found by a search that began in PBEsol, and a hydrogen-like model with a calculated band mass of 0.13 free-electron masses binds it by roughly 0.014 eV.", "At a charge of +1, it has 4 Se at 2.72 Å, where Hg had 4 Se at 2.67 Å.", "These energies put the crystal 18 meV per atom above its competing phases, which is within the functional's error, so the chemical potentials are those at which those phases coexist.", "With the Fermi level less than 0.10 eV above the valence-band top its energy is below zero, so it would form until it had pushed the Fermi level back."]}, "run_times": {"this_property": ["Our DFT code, r²SCAN single point, 2 runs (8 atoms): 10 s (75 k-points) and 16 s (200 k-points) on 4 vCPUs (Intel Xeon).", "Our DFT code, r²SCAN single point with band energies, 3 runs (8 atoms, 75 k-points): from 11 s (bands at 3 k-points) to 28 s (bands at 49 k-points) on 4 vCPUs (Intel Xeon), summing to 54 s.", "Our DFT code, HSE06 single point (8 atoms, 75 k-points): 32 s on 16 vCPUs (Intel Xeon).", "Our DFT code, r²SCAN DFPT Γ-point phonons, permittivity and Born charges with their ground state (8 atoms, 5×5×5 k-mesh, 10×10×10 k-mesh for the field's response in a reduced basis): 21 min on 16 vCPUs (Intel Xeon).", "pydefect, finite-size charge corrections, 5 runs: 2 s each on 4 vCPUs (AMD EPYC), summing to 10 s.", "Its runs, timed or not, include those on the perfect crystal, and any on an element, but not those behind its hull of competing phases."]}}